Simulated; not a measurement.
{"formula": "In3CrZr3S8", "space_group": "P2_1/m", "property": "magnetic moments under pressure", "method": {"name": "r²SCAN, from cells of slightly less and more volume with the shape and atoms relaxed, at 0 K", "program": "dft", "known_error": "In our tests of r²SCAN on three strongly magnetic metals, the net moment's fall with pressure was within 12% of the measured one in two of them, but three times too small in YFe₂, and in 29 crystals whose d ln m/d ln V was 1 or more, another meta-GGA found no magnetic order in half, and typically differed by a factor of two in the rest."}, "notes": ["The remaining notes are on the crystal's structure and ground state.", "Without a U, r²SCAN can turn an insulating sulfide or selenide with moments into a metal, as r²SCAN did GaV₄S₈ in our tests, though most such metals had no gap in HSE06 either.", "r²SCAN can give a metal moments that are too large, or that the real one lacks, and can choose the wrong order."], "caution": "Some of these results are doubtful; see the notes after them.", "structure": {"cell": {"a": 9.024, "b": 7.205, "c": 11.438, "beta": 105.65}, "sites": [["In", "2a", 0, 0, 0], ["In", "2d", 0.5, 0, 0.5], ["In", "2e", 0.2101, 0.25, 0.2403], ["Cr", "2e", 0.7493, 0.25, 0.2505], ["Zr", "2b", 0.5, 0, 0], ["Zr", "2c", 0, 0, 0.5], ["Zr", "2e", 0.2493, 0.25, 0.7441], ["S", "2e", 0.2105, 0.25, 0.5136], ["S", "2e", 0.2932, 0.25, 0.9774], ["S", "2e", 0.7106, 0.25, 0.0284], ["S", "2e", 0.7882, 0.25, 0.4722], ["S", "4f", 0.0502, 0.5109, 0.7331], ["S", "4f", 0.45, 0.5113, 0.7668]], "relaxed_in": "r²SCAN", "starting_structure": "a calculated one from the Alexandria database"}, "values": {"log_moment_slope_with_log_volume": null, "hydrostatic_bulk_modulus_GPa": null}, "ground_state": {"method": "r²SCAN", "program": "dft", "energy_above_hull_meV_per_atom": 73, "magnetic_order": "antiferromagnetic", "kind_of_order_is_decided_in_this_method": false}, "notes_on_the_results": {"notes": ["Under pressure the structure rearranges, with atoms moving by up to 0.12 Å, so the numbers that follow may be far off, and don't count as results. With 2% less and more volume (steps of 0.02 in ln V), and the shape and atoms relaxed, in the same magnetic order, the pressure changes by +0.47 and −0.44 GPa, which is a bulk modulus of 22.7 GPa. Each 1% of volume changes a by 0.87%, b by 0.07% and c by 0.20%, and the angles too. The integral of the spin density's size, which is 0.28 μB per atom, changes by −1.40% when squeezed and by −0.47% when stretched. Those make no single slope, as where the spin state changes. The squeezed side alone gives a d ln m/d ln V of 0.70 and the stretched side −0.23, and neither counts as a result.", "In this method a strain lowers the structure's energy, so it is mechanically unstable, and these results are for it with its symmetry kept.", "The remaining notes are on the crystal's structure and ground state.", "The crystal's relaxation began in space group R-3m with 15 atoms in the primitive cell, and didn't keep that symmetry.", "The magnetic order is undecided, since the lowest states are too close to rank with confidence.", "Against the structure on which the magnetic orders were first compared, the lowest one's relaxation strains the crystal by up to 1.5% and shifts atoms by up to 0.34 Å.", "The ground state's Fermi level lies about 0.7 eV above a gap of about 0.7 eV, with 8 electrons between them for every 60 atoms."]}, "run_times": {"this_property": ["r²SCAN relaxation in a fixed cell, 9 runs (60 atoms, 72 k-points, spin-polarised): from 11 min (4 steps) to 30 min (6 steps) on 16 vCPUs (Intel Xeon), summing to 2.6 h."]}}